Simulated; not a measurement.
{"formula": "CaLaAgS3", "space_group": "Pnma", "property": "electric field gradients and quadrupole couplings", "method": {"name": "r²SCAN", "program": "dft", "known_error": "In our tests on 74 crystals, 83 quadrupole couplings of various elements lay typically 10% from the measured ones, and within 25% four times in five, though small ones can be far off."}, "notes": ["The gradients are for atoms at rest. Vzz is the tensor's principal value of largest size. A coupling is the size of eQVzz/h, for the isotope's tabulated quadrupole moment Q (Stone, IAEA, INDC(NDS)-0833, 2021). A site's number counts its element's sites in the structure's order.", "The remaining notes are on the crystal's structure and ground state.", "r²SCAN puts Cu's and Ag's filled d levels too high, so such a compound's gap is typically 0.6 to 1.1 eV too narrow, and can close."], "caution": "Some of these results are doubtful; see the notes after them.", "values": {"sites": {"Ag": {"Vzz_1e21_V_per_m2": 1.09, "asymmetry": 0.69}, "Ca": {"Vzz_1e21_V_per_m2": 1.68, "asymmetry": 0.55, "isotope": "43Ca", "quadrupole_coupling_size_MHz": 1.65, "highest_NQR_line_MHz": 0.343}, "La": {"Vzz_1e21_V_per_m2": 4.67, "asymmetry": 0.87, "Vzz_axis": "at 73° to its shortest bond (to S)", "isotope": "139La", "quadrupole_coupling_size_MHz": 23.2, "highest_NQR_line_MHz": 4.57}, "S1": {"Vzz_1e21_V_per_m2": 3.72, "asymmetry": 0.09, "isotope": "33S", "quadrupole_coupling_size_MHz": 6.24, "highest_NQR_line_MHz": 3.13}, "S2": {"Vzz_1e21_V_per_m2": 4.92, "asymmetry": 0.85, "isotope": "33S", "quadrupole_coupling_size_MHz": 8.26, "highest_NQR_line_MHz": 4.59}, "S3": {"Vzz_1e21_V_per_m2": 3.77, "asymmetry": 0.0, "isotope": "33S", "quadrupole_coupling_size_MHz": 6.33, "highest_NQR_line_MHz": 3.17}}}, "structure": {"cell": {"a": 11.436, "b": 4.157, "c": 11.662}, "sites": [["Ag", "4c", 0.2478, 0.25, 0.2159], ["Ca", "4c", 0.3343, 0.25, 0.4913], ["La", "4c", 0.4871, 0.25, 0.8175], ["S", "4c", 0.0482, 0.25, 0.1326], ["S", "4c", 0.216, 0.25, 0.8312], ["S", "4c", 0.3964, 0.25, 0.0596]], "relaxed_in": "r²SCAN", "starting_structure": "a calculated one from the Open Quantum Materials Database"}, "ground_state": {"method": "r²SCAN", "program": "dft", "energy_above_hull_meV_per_atom": 92, "magnetic_order": "none"}, "notes_on_the_results": {"notes": ["Where the asymmetry is near 1, Vzz's sign and axis say little."]}, "run_times": {"this_property": ["r²SCAN single point with electric field gradients (24 atoms, 84 k-points): 9 s on 16 vCPUs (AMD EPYC)."]}}